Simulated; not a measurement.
{"formula": "RbPtUTe3", "space_group": "Cmcm", "property": "Bader charges", "method": {"name": "r²SCAN+rVV10, with Bader's analysis of the density", "program": "our DFT code", "known_error": "In our tests on over 100 crystals, our DFT code's and VASP's mean charges of an element differed by 0.01 e in the median, and by about 0.3 e at most, in perchlorates, where our DFT code's match a calculation with all the electrons."}, "notes": ["Sites are numbered by element in the order of the structure's list, and are given only where an element's atoms differ by 0.05 e or more.", "A Bader charge is not an oxidation state: in a salt it's usually smaller, and in an alloy it also counts how the atoms share the space.", "Our own script averages the atoms' charges, and gives any maximum of the density on a bond between two like atoms of a non-metal or metalloid to those atoms.", "Electrons between the atoms, as in an electride, count as an atom's unless the density has a maximum there.", "The values leave out spin–orbit coupling.", "The remaining notes are on the crystal's structure and ground state.", "A partly filled 5f shell has several states in r²SCAN, and a calculation can end in one that is up to 0.1 eV per atom above the lowest, with another gap and another ranking of the magnetic orders. In our tests, r²SCAN's volumes for metals with moments on uranium ran from 4% too small to 7% too large.", "DFT can miss strong correlation in the 5f bands of uranium, so the real states at the Fermi level may be quite different.", "r²SCAN+rVV10 can give a metal moments that are too large, or that the real one lacks, and can choose the wrong order."], "caution": "The crystal's structure or ground state is in some doubt; see the notes after the results.", "structure": {"cell": {"a": 4.142, "b": 16.649, "c": 11.123}, "sites": [["Rb", "4c", 0, 0.252, 0.25], ["Pt", "4c", 0, 0.5298, 0.25], ["U", "4a", 0, 0, 0], ["Te", "4c", 0, 0.9311, 0.25], ["Te", "8f", 0, 0.3699, 0.5594]], "relaxed_in": "r²SCAN+rVV10", "starting_structure": "a calculated one from the Alexandria database"}, "values": {"mean_charges_e": {"Rb": 0.79, "Pt": -0.68, "U": 1.71, "Te": -0.61}, "charges_of_unlike_sites_e": {"Te1": -0.36, "Te2": -0.73}, "mean_basin_volumes_Å3": {"Rb": 27.9, "Pt": 25.3, "U": 21.4, "Te": 39.1}}, "ground_state": {"method": "r²SCAN+rVV10", "program": "our DFT code", "energy_above_hull_meV_per_atom": 43, "magnetic_order": "antiferromagnetic", "kind_of_order_is_decided_in_this_method": false}, "notes_on_the_results": {"notes": ["The remaining notes are on the crystal's structure and ground state.", "The ground state's moments on uranium are the spins alone, without the orbital moments that spin–orbit coupling brings. The real moments on uranium, and their order, may be quite different, and in many such metals they vanish.", "The magnetic order is undecided, since the lowest states are too close to rank with confidence."]}, "run_times": {"this_property": ["Our DFT code, r²SCAN+rVV10 single point with Bader charges (24 atoms, 144 k-points, spin-polarised): 9.4 min on 16 vCPUs (Intel Xeon)."]}}